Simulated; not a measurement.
{"formula": "MgZrRhPd", "space_group": "F-43m", "property": "relaxed structure and formation energy", "method": {"name": "r²SCAN", "program": "dft", "known_error": "On alloys and other crystals with few anions or none in our tests, it missed measured formation enthalpies by 0.05 eV per atom and volumes by 1.5% on average. Its competing phases and elements may have used any of our builds. Put on one zero, their energies agreed within 0.13 meV per atom in nine of ten, but about one magnetic run in fifty ended in another state."}, "notes": ["A learned potential took the relaxation's first steps, and DFT finished it. No distortion of lower symmetry was looked for, except any that an order of spins or orbitals brings, so the crystal may be unstable against one.", "The hull is built from a list of measured and predicted phases of these elements, in the same method. Most of those were relaxed by a learned potential and then loosely by DFT, which in a few left the potential's cell as it was.", "In our tests the cohesive energies of 22 transition metals missed by 0.4 eV per atom on average, and a compound carries its elements' errors in proportion.", "The states at the Fermi level are averaged over about 0.1 eV.", "Our list of phases has no other structure of this formula, so none was compared."], "structure": {"cell": {"a": 6.445}, "sites": [["Mg", "4a", 0, 0, 0], ["Zr", "4b", 0.5, 0.5, 0.5], ["Rh", "4c", 0.25, 0.25, 0.25], ["Pd", "4d", 0.75, 0.75, 0.75]], "relaxed_in": "r²SCAN", "before_relaxation": {"source": "a calculated one from the Alexandria database", "space_group": "F-43m", "cell": {"a": 6.493}, "sites": [["Mg", "4a", 0, 0, 0], ["Zr", "4b", 0.5, 0.5, 0.5], ["Rh", "4c", 0.25, 0.25, 0.25], ["Pd", "4d", 0.75, 0.75, 0.75]]}}, "values": {"formation_energy_eV_per_atom": -0.743, "energy_above_hull_meV_per_atom": 51, "cohesive_energy_eV_per_atom": 4.98, "band_gap_eV": 0.0, "states_at_fermi_level_per_eV_per_atom": 0.55, "unenhanced_sommerfeld_coefficient_mJ_per_K2_per_mol_of_atoms": 1.29, "density_g_per_cm3": 8.06, "volume_Å3_per_atom": 16.73, "magnetic_order": "none", "dimensions_of_bonding": 3, "is_polar": false, "nearest_neighbours_Å": {"Mg–Pd": 2.79, "Mg–Rh": 2.79, "Zr–Rh": 2.79}, "neighbours": {"Mg": "4 Rh at 2.79 Å, 4 Pd at 2.79 Å and 6 Zr at 3.22 Å", "Zr": "4 Rh at 2.79 Å, 4 Pd at 2.79 Å and 6 Mg at 3.22 Å", "Rh": "4 Mg at 2.79 Å, 4 Zr at 2.79 Å and 6 Pd at 3.22 Å", "Pd": "4 Mg at 2.79 Å, 4 Zr at 2.79 Å and 6 Rh at 3.22 Å"}, "lowest_mixture_of_other_formulas": [{"formula": "MgPd", "space_group": "Pm-3m", "share_of_atoms": 0.5, "formation_energy_eV_per_atom": -0.717, "structure_is_from": "the Materials Project"}, {"formula": "ZrRh", "space_group": "Pnma", "share_of_atoms": 0.5, "formation_energy_eV_per_atom": -0.871, "structure_is_from": "the Materials Project"}], "energy_above_that_mixture_meV_per_atom": 51}, "notes_on_the_results": {"notes": ["The formation energy is relative to hcp Mg, ω-Zr (lower in r²SCAN than its usual form), fcc Rh and fcc Pd (ferromagnetic in r²SCAN, unlike the real metal; the moments lower that metal by about 10 meV per Pd atom).", "No lower state came from starting with parallel or opposed spins."]}, "run_times": {"relaxation_and_ground_state": ["The learned potential PET-MAD, first guess at the structure, which DFT may not use (4 atoms): 16 s on 4 vCPUs (AMD EPYC).", "r²SCAN single point, 12 runs: from 6 s (4 atoms, 8×8×8 k-mesh, light settings) to 17 s (8 atoms, 256 k-points, spin-polarised, light settings) on 4 vCPUs (AMD EPYC), summing to 2.1 min.", "r²SCAN relaxation, 2 runs (4 atoms, 4 steps): 9 s (8×8×8 k-mesh) and 18 s (15×15×15 k-mesh) on 4 vCPUs (AMD EPYC).", "r²SCAN single point with band energies (4 atoms, 9×9×9 k-mesh, bands at 132 k-points): 10 s on 4 vCPUs (AMD EPYC).", "Together these used 12 vCPU-minutes."]}}